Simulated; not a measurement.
{"formula": "AcRuIrGe2", "space_group": "I-4m2", "property": "plasma frequency and Fermi velocity", "method": {"name": "r²SCAN", "program": "The DFT code and BoltzTraP2 26.3.1", "known_error": "In our tests on 28 metals, its plasma frequencies missed the measured ones by 13% in the median and were mostly too high, most of all in the magnets Fe and FeSn, at 1.7 and 2.6 times the measured."}, "notes": ["BoltzTraP2 interpolated the bands from 180 irreducible k-points. The sums over the Fermi surface are at 300 K, without spin–orbit coupling. The plasma frequency is Drude's, unscreened. All electrons are taken to have one mean free path λ, which isn't calculated. Correlations that make electrons heavier are left out."], "values": {"plasma_frequency_eV": 3.83, "rms_fermi_velocity_1e5_m_per_s": 4.99, "resistivity_times_mean_free_path_1e-16_ohm_m2": 18.6, "lowest_plasma_frequency_eV": 3.0, "highest_plasma_frequency_eV": 5.09, "resistivity_times_mean_free_path_along_best_axis_1e-16_ohm_m2": 11.6, "resistivity_times_mean_free_path_along_worst_axis_1e-16_ohm_m2": 26.7}, "structure": {"cell": {"a": 4.3, "c": 10.693}, "sites": [["Ac", "2a", 0, 0, 0], ["Ru", "2c", 0, 0.5, 0.25], ["Ir", "2d", 0, 0.5, 0.75], ["Ge", "4e", 0, 0, 0.3624]], "relaxed_in": "r²SCAN", "starting_structure": "a calculated one from the Alexandria database"}, "ground_state": {"method": "r²SCAN", "program": "dft", "energy_above_hull_meV_per_atom": 0, "magnetic_order": "none"}, "notes_on_the_results": {"notes": ["The plasma frequency is 3.00 eV in the ab plane and 5.09 along c, with a root mean square of 3.83. On their own k-mesh, these sums have 0.45 states per eV and atom at the Fermi level.", "The resistivity times λ is 26.7 × 10⁻¹⁶ Ω m² in the ab plane and 11.6 along c, with a harmonic mean of 18.6."]}, "run_times": {"this_property": ["r²SCAN single point with band energies, 3 runs (5 atoms, 512 k-points): from 64 s (bands at 89 k-points) to 85 s (bands at 180 k-points) on 4 vCPUs (Intel Xeon), summing to 3.9 min.", "BoltzTraP2, band interpolation and Boltzmann transport, 2 runs (5 atoms, 4 bands): 5 s (89 irreducible k-points) and 5 s (180 irreducible k-points) on 4 vCPUs (Intel Xeon).", "Together these used 16 vCPU-minutes."]}}